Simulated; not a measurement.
{"fragment": "CH3C(CH)N", "formula": "C3H4N", "face": "Al₃Ta(110)", "about": "Part of a network of reactions for the thermal atomic layer deposition of Al3Ta on itself. The slab was cut from the crystal at rev-vdW-DF2's lattice (a = 3.846, c = 8.550 Å), and is 8.1 Å thick, with its lowest 57% of atoms held and Al outermost. In rev-vdW-DF2 it had the lowest surface energy of 23 endings of 9 low-index faces that aren't polar, each in its smallest cell, at chemical potentials midway between those of the film's equilibria with its two neighbouring solids. In rev-vdW-DF2's tests of this slab with Cl, CO and an adatom, a finer k-mesh than the energies' moved an energy of adsorption by up to 0.01 eV (0.7%), a wider cell (where the site was the same) by 0.01 eV (0.6%), and more held layers by 0.04 eV (2.3%), where the percentages are of those energies' mean size.", "method": "Plane-wave PAW DFT. rev-vdW-DF2 made the structures and vibrations, from starts that learned potentials proposed, and r²SCAN+rVV10, optB88-vdW and RPBE are single points on those structures. optB88-vdW is close kin to rev-vdW-DF2, so their agreement shows little, and RPBE has no dispersion, so it binds large fragments too weakly. A star marks what is adsorbed. Each fragment is alone in its cell on a clean face, where a film that grows is crowded and rough. Energies are electronic, with no zero-point energy unless they say so. The slab is Al66Ta18, with its lowest 48 atoms held, in a cell of 1.40 nm² by 25 Å, with a dipole correction. Its k-mesh is 2×2 shifted for structures and 3×3 for energies, which are extrapolated from a Gaussian smearing of 0.2 eV. Each energy had a search for lower electronic states. rev-vdW-DF2's also tested for a magnet, and the other methods have spin only where it found one. Free molecules and solids were relaxed in rev-vdW-DF2 too, in cells and meshes of their own, and each method has one cutoff for them and the slab. Atoms count as bonded within 1.22 times the sum of their covalent radii plus 0.1 Å, and hollows of different stacking aren't told apart. Wavenumbers are with the slab held still, so by the reduced mass the stretch of a bond to one of its atoms is too low, by up to about half where that atom is much the lighter.", "search": "The learned potential PET-MAD relaxed 112 starts, which were made by docking it at random sites. It then tried 64 changes to the lowest. Another learned potential relaxed 144 more starts. DFT relaxed 2 of the proposed structures.", "known_errors": ["Against 9 binding energies of H, O and small molecules on Ru, Rh and Ir, derived from measurements, the mean absolute error was 0.33 eV (29% of the mean size) in rev-vdW-DF2, 0.49 (43%) in r²SCAN+rVV10, 0.33 (29%) in optB88-vdW and 0.29 (25%) in RPBE. In rev-vdW-DF2, all of them were too strong. RPBE's error is mostly that of NH₃ and two alkanes, which it binds too weakly or not at all. In rev-vdW-DF2, 7 differences between them of over 0.2 eV (0.61 on average) were 25% off, and 100% had the right sign. So rev-vdW-DF2 missed our pass mark (0.2 eV and 25%, with differences under 50% off and 85% right in sign). Trends between faces are barely tested. No measured case had a halogen, a precursor or a large ligand, or was on Mo or a compound.", "A random 75 early fragments were searched again, about three times as hard and from another seed. In rev-vdW-DF2 that found a state over 0.1 eV lower (3% of a mean formation energy) in 6 of them, by at most 0.8 eV. The larger ones among them had had about 50 to 65 starts on PET-MAD, where later ones have 112."], "first_starts_that_became_something_else_on_PET-MAD": {"cyclo[C(CH3)CHN]*": 12}, "formation_energy_eV": {"reaction": "3 CH4(g) + NH3(g) → CH3C(CH)N* + 5.5 H2(g)", "rev-vdW-DF2": 2.51, "r²SCAN+rVV10": 3.01, "optB88-vdW": 2.38, "RPBE": 3.76, "range": "1.38 eV, 47% of their mean size (0.63 eV without RPBE)", "signs": "agree"}, "in_rev-vdW-DF2": {"bonded": "C to 2 Al; N to 2 Al and 1 Ta", "bonds_to_the_slab_Å": {"C1–Al(s)": [2.12, 2.12], "N8–Al(s)": [1.97, 1.98], "N8–Ta(s)": [2.27]}, "own_bonds_Å": {"C1–H2": 1.1, "C1–C3": 1.42, "C3–C4": 1.51, "C4–H5": 1.1, "C4–H6": 1.1, "C4–H7": 1.1, "C3–N8": 1.38}, "bader_charge_e": -2.35, "bader_charges_e": {"C1": -1.07, "H2": 0.01, "C3": 0.43, "C4": 0.02, "H5": 0.01, "H6": 0.02, "H7": 0.01, "N8": -1.79}, "work_function_eV": {"clean": 4.01, "with_it": 3.73}, "d_band_centre_of_the_bonded_atoms_when_clean_eV": 0.47, "largest_move_of_a_slab_atom_Å": 0.14, "wavenumbers_cm-1": "41 83 170 253 259 333 353 538 595 604 826 898 982 1001 1091 1269 1301 1341 1423 1428 2926 2965 2978 3043", "poses_and_their_eV_above_it_on_the_structures_mesh": [["C to 2 Al; N to 2 Al and 1 Ta", 0.0], ["C to 2 Al; N to 3 Al", 0.23]], "structure_Å": "C1 0.00 0.00 1.60; H2 0.00 0.56 2.54; C3 0.02 -1.40 1.78; C4 0.08 -2.00 3.16; H5 -0.67 -2.80 3.27; H6 1.07 -2.48 3.31; H7 -0.07 -1.26 3.95; N8 0.01 -2.30 0.73; Al(s) -1.35 0.66 0.11; Al(s) 1.36 0.66 0.11; Ta(s) 0.01 -1.44 -1.37; Al(s) 1.42 -3.48 0.03; Al(s) -1.41 -3.47 0.03"}, "run_times": ["a search for a fragment's poses with the learned potential PET-MAD (92 atoms): 567 s on 16 vCPUs (AMD EPYC).", "relaxations with a learned potential, and not DFT (92 atoms): 17 s on one shared H100.", "rev-vdW-DF2 relaxation of a slab, 3 runs (84 to 92 atoms): 35 to 166 s each on 16 vCPUs (AMD EPYC).", "rev-vdW-DF2 single point on a slab, with a search for lower electronic states, 3 runs (84 to 92 atoms): 18 to 722 s each on 16 vCPUs (AMD EPYC, Intel Xeon).", "r²SCAN+rVV10 single point on a slab, with a search for lower electronic states, 2 runs (84 to 92 atoms): 126 to 361 s each on 16 vCPUs (AMD EPYC, Intel Xeon).", "optB88-vdW single point on a slab, with a search for lower electronic states, 2 runs (84 to 92 atoms): 29 to 137 s each on 16 vCPUs (AMD EPYC, Intel Xeon).", "RPBE single point on a slab, with a search for lower electronic states, 2 runs (84 to 92 atoms): 28 to 38 s each on 16 vCPUs (AMD EPYC).", "rev-vdW-DF2 force constants of an adsorbate by finite differences in the DFT code, 2 runs (92 atoms): 420 to 609 s each on 16 vCPUs (AMD EPYC)."]}